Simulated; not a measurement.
{"formula": "RhAu3Zn4", "space_group": "P4/mmm", "property": "orbital make-up of the electronic states", "method": {"name": "r²SCAN, with Löwdin's projections of the states", "program": "our DFT code", "known_error": "In our tests on 61 crystals, our DFT code and VASP agreed within 0.05 eV on a centre and 1 point on a share nine times in ten, but another choice of orbitals often changes a share by 10 to 60% of itself, and typically moves a centre by 0.1 eV, or by 0.3 for an early metal's d and 0.7 for a metal's p."}, "notes": ["Our DFT code projects the states on free atoms' orbitals, made orthogonal by Löwdin's method, and our own script averages over energy, so counts and shares are approximate.", "A shell's centre is the mean energy of the middle 80% of its filled states, over all its element's atoms, and its marks are the means around their 10% and 90% points. Its count includes its share of the bonds, so a formally empty shell has one too.", "In our tests against measurement (in arXiv:1505.05245 and arXiv:2007.11150), r²SCAN put the d states of Zn and Cd 1.6 to 3.2 eV too high.", "Energies are from the Fermi level, and states are counted down to −12 eV, or −17 for Zn 3d. A shell may have gaps between its marks, so its centre is a mean and needn't be a level. Weight in a distant band can pull a mark far out, and the centre too.", "Densities of states are of both spins, and are converged to about 5%, except beside narrow peaks and in dips. Those at the Fermi level are averaged over about 0.1 eV, so beside a steep edge they take in its tail.", "These states are calculated without spin–orbit coupling, which would split Au 5d."], "caution": "Some of these results are doubtful; see the notes after them.", "structure": {"cell": {"a": 3.1, "c": 12.489}, "sites": [["Rh", "1a", 0, 0, 0], ["Au", "1b", 0, 0, 0.5], ["Au", "2g", 0, 0, 0.2405], ["Zn", "2h", 0.5, 0.5, 0.1107], ["Zn", "2h", 0.5, 0.5, 0.3705]], "relaxed_in": "r²SCAN", "starting_structure": "a calculated one from the Alexandria database"}, "values": {"filled_shells": {"Rh 4d": {"electrons_per_atom": 8.8, "centre_eV": -2.3, "lower_mark_eV": -5.1, "upper_mark_eV": -1.0}, "Au 5d": {"electrons_per_atom": 9.8, "centre_eV": -5.14, "lower_mark_eV": -7.2, "upper_mark_eV": -3.7}, "Zn 3d": {"electrons_per_atom": 10.0, "centre_eV": -7.67, "lower_mark_eV": -8.2, "upper_mark_eV": -6.5}}, "states_at_the_fermi_level_per_eV_per_atom": 0.24, "mean_states_per_eV_per_atom_in_ranges_from_the_fermi_level": {"−1.5 to 0 eV": 0.43, "−0.3 to 0 eV": 0.25, "0 to 0.3 eV": 0.23, "0 to 1.5 eV": 0.26}, "shares_at_the_fermi_level_percent": {"Rh 4d": 21, "Au 5d": 8, "Zn 3d": 1, "the rest": 69}, "states_at_the_fermi_level_per_eV_per_atom_of_its_element": {"Rh 4d": 0.4, "Au 5d": 0.053, "Zn 3d": 0.007}}, "ground_state": {"method": "r²SCAN", "program": "our DFT code", "energy_above_hull_meV_per_atom": 23, "magnetic_order": "none"}, "notes_on_the_results": {"notes": ["Within 1.5 eV of the Fermi level the density of states, per eV and atom and averaged over about 0.1 eV, is highest (0.93) at the lower end of that range. Within 1.5 eV of the Fermi level it is lowest (0.23) at the upper end of that range.", "The rest of the states lies in shells that aren't named, such as most elements' outer s, or in no orbital, as between the atoms. At the Fermi level it is so large that the named shells are a poor description. Most metals' empty p shells aren't projected on, so their neighbours' counts and shares take in part of that weight."]}, "run_times": {"this_property": ["Our DFT code, r²SCAN single point with density of states (8 atoms, 363 k-points, 2,646-point k-mesh for the density of states): 14 s on 16 vCPUs (AMD EPYC)."]}}